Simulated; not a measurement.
{"formula": "SrV2O6", "space_group": "Pnma", "property": "shifts of the vibrations at Γ with pressure", "method": {"name": "harmonic modes at Γ, from force constants by perturbation theory in r²SCAN, in cells with 2% less and more volume, with the shape and atoms relaxed", "program": "The DFT code, with our own scripts for the modes and their slopes", "known_error": "In our tests on 14 insulators without moments, half of 62 measured slopes, all under 10 cm⁻¹ per GPa, were met within 0.4, and nine in ten within 1.1."}, "notes": ["A Grüneisen parameter is −d ln ν/d ln V, and a slope is that times the frequency over the bulk modulus, both at zero pressure and 0 K.", "In our tests, two codes' Grüneisen parameters differed by up to 0.15 for lines above 170 cm⁻¹, and mostly by up to 0.4 for those from 90 to 150, and none under 90 was compared. For a line near 90 cm⁻¹ that pressure softens fast, they were −5.9 and −4.4.", "Polar modes are taken at their transverse frequencies.", "The remaining notes are on the crystal's structure and ground state.", "In our tests on thirteen oxides of pentavalent V, the gap in r²SCAN was from 13% narrower than the measured one to 30% wider, and more often wider."], "structure": {"cell": {"a": 9.688, "b": 3.645, "c": 12.72}, "sites": [["Sr", "4c", 0.1338, 0.25, 0.1175], ["V", "4c", 0.0025, 0.25, 0.6327], ["V", "4c", 0.2427, 0.25, 0.4065], ["O", "4c", 0.0336, 0.25, 0.4036], ["O", "4c", 0.171, 0.25, 0.6082], ["O", "4c", 0.2818, 0.25, 0.284], ["O", "4c", 0.308, 0.25, 0.9306], ["O", "4c", 0.3927, 0.25, 0.4749], ["O", "4c", 0.4744, 0.25, 0.7399]], "relaxed_in": "r²SCAN", "starting_structure": "a measured one from the Crystallography Open Database"}, "values": {"highest_mode_slope_cm-1_per_GPa": 1.7, "highest_mode_gruneisen_parameter": 0.12, "least_gruneisen_parameter_of_modes_from_50_cm-1": -0.37, "modes": [{"frequency_cm-1": 58, "symmetry": "Ag", "allowed_in": "Raman", "gruneisen_parameter": 0.9, "slope_cm-1_per_GPa": 0.7, "kinetic_energy_and_motion": "V 38%, Sr 35%, O 28%"}, {"frequency_cm-1": 69, "symmetry": "B1u", "allowed_in": "infrared", "gruneisen_parameter": 1.1, "slope_cm-1_per_GPa": 1.0, "kinetic_energy_and_motion": "V 38%, Sr 33%, O 29%"}, {"frequency_cm-1": 79, "symmetry": "Ag", "allowed_in": "Raman", "gruneisen_parameter": 4.1, "slope_cm-1_per_GPa": 4.2, "kinetic_energy_and_motion": "Sr 40%, O 35%, V 25%"}, {"frequency_cm-1": 79, "symmetry": "Au", "allowed_in": "neither Raman nor infrared", "gruneisen_parameter": 1.2, "slope_cm-1_per_GPa": 1.2, "kinetic_energy_and_motion": "Sr 37%, V 37%, O 25%"}, {"frequency_cm-1": 81, "symmetry": "B2g", "allowed_in": "Raman", "gruneisen_parameter": 2.6, "slope_cm-1_per_GPa": 2.7, "kinetic_energy_and_motion": "V 45%, O 43%"}, {"frequency_cm-1": 92, "symmetry": "B3g", "allowed_in": "Raman", "gruneisen_parameter": 1.6, "slope_cm-1_per_GPa": 1.9, "kinetic_energy_and_motion": "Sr 52%, V 33%, O 16%"}, {"frequency_cm-1": 102, "symmetry": "B1g", "allowed_in": "Raman", "gruneisen_parameter": 2.7, "slope_cm-1_per_GPa": 3.6, "kinetic_energy_and_motion": "V 41%, Sr 37%, O 22%"}, {"frequency_cm-1": 103, "symmetry": "B2g", "allowed_in": "Raman", "gruneisen_parameter": 1.2, "slope_cm-1_per_GPa": 1.6, "kinetic_energy_and_motion": "Sr 71%, V 15%"}, {"frequency_cm-1": 105, "symmetry": "B3u", "allowed_in": "infrared", "gruneisen_parameter": 1.3, "slope_cm-1_per_GPa": 1.8, "kinetic_energy_and_motion": "V 51%, O 47%"}, {"frequency_cm-1": 109, "symmetry": "B1g", "allowed_in": "Raman", "gruneisen_parameter": 1.5, "slope_cm-1_per_GPa": 2.2, "kinetic_energy_and_motion": "Sr 54%, V 33%"}, {"frequency_cm-1": 110, "symmetry": "B3u", "allowed_in": "infrared", "gruneisen_parameter": 2.2, "slope_cm-1_per_GPa": 3.1, "kinetic_energy_and_motion": "Sr 37%, V 34%, O 29%"}, {"frequency_cm-1": 112, "symmetry": "Au", "allowed_in": "neither Raman nor infrared", "gruneisen_parameter": 1.4, "slope_cm-1_per_GPa": 2.0, "kinetic_energy_and_motion": "Sr 52%, V 35%"}, {"frequency_cm-1": 113, "symmetry": "B1u", "allowed_in": "infrared", "gruneisen_parameter": 1.5, "slope_cm-1_per_GPa": 2.1, "kinetic_energy_and_motion": "Sr 43%, O 37%, V 20%"}, {"frequency_cm-1": 115, "symmetry": "Ag", "allowed_in": "Raman", "gruneisen_parameter": 2.3, "slope_cm-1_per_GPa": 3.4, "kinetic_energy_and_motion": "Sr 38%, O 35%, V 27%"}, {"frequency_cm-1": 128, "symmetry": "B1u", "allowed_in": "infrared", "gruneisen_parameter": 2.1, "slope_cm-1_per_GPa": 3.5, "kinetic_energy_and_motion": "Sr 61%, O 23%, V 16%"}, {"frequency_cm-1": 130, "symmetry": "B2u", "allowed_in": "infrared", "gruneisen_parameter": 1.7, "slope_cm-1_per_GPa": 2.9, "kinetic_energy_and_motion": "Sr 64%, V 28%"}, {"frequency_cm-1": 131, "symmetry": "B3g", "allowed_in": "Raman", "gruneisen_parameter": 2.2, "slope_cm-1_per_GPa": 3.7, "kinetic_energy_and_motion": "Sr 45%, V 43%"}, {"frequency_cm-1": 132, "symmetry": "B2g", "allowed_in": "Raman", "gruneisen_parameter": 2.8, "slope_cm-1_per_GPa": 4.8, "kinetic_energy_and_motion": "O 53%, V 45%"}, {"frequency_cm-1": 134, "symmetry": "B3u", "allowed_in": "infrared", "gruneisen_parameter": 1.6, "slope_cm-1_per_GPa": 2.8, "kinetic_energy_and_motion": "Sr 85%"}, {"frequency_cm-1": 143, "symmetry": "Ag", "allowed_in": "Raman", "gruneisen_parameter": 2.8, "slope_cm-1_per_GPa": 5.1, "kinetic_energy_and_motion": "V 34%, Sr 33%, O 33%"}, {"frequency_cm-1": 150, "symmetry": "B3u", "allowed_in": "infrared", "gruneisen_parameter": 3.5, "slope_cm-1_per_GPa": 6.7, "kinetic_energy_and_motion": "Sr 38%, O 35%, V 27%"}, {"frequency_cm-1": 154, "symmetry": "B2g", "allowed_in": "Raman", "gruneisen_parameter": 2.3, "slope_cm-1_per_GPa": 4.5, "kinetic_energy_and_motion": "O 34%, V 34%, Sr 32%"}, {"frequency_cm-1": 159, "symmetry": "B1u", "allowed_in": "infrared", "gruneisen_parameter": 1.6, "slope_cm-1_per_GPa": 3.4, "kinetic_energy_and_motion": "O 58%, V 36%"}, {"frequency_cm-1": 164, "symmetry": "Ag", "allowed_in": "Raman", "gruneisen_parameter": 1.9, "slope_cm-1_per_GPa": 4.0, "kinetic_energy_and_motion": "Sr 43%, O 40%, V 18%"}, {"frequency_cm-1": 166, "symmetry": "B2g", "allowed_in": "Raman", "gruneisen_parameter": 1.2, "slope_cm-1_per_GPa": 2.6, "kinetic_energy_and_motion": "Sr 51%, O 38%"}, {"frequency_cm-1": 169, "symmetry": "B3g", "allowed_in": "Raman", "gruneisen_parameter": 1.1, "slope_cm-1_per_GPa": 2.5, "kinetic_energy_and_motion": "V 79%, O 21%"}, {"frequency_cm-1": 169, "symmetry": "Au", "allowed_in": "neither Raman nor infrared", "gruneisen_parameter": 1.1, "slope_cm-1_per_GPa": 2.5, "kinetic_energy_and_motion": "V 78%, O 17%"}, {"frequency_cm-1": 172, "symmetry": "B2u", "allowed_in": "infrared", "gruneisen_parameter": 1.02, "slope_cm-1_per_GPa": 2.2, "kinetic_energy_and_motion": "V 86%"}, {"frequency_cm-1": 178, "symmetry": "B1g", "allowed_in": "Raman", "gruneisen_parameter": 1.32, "slope_cm-1_per_GPa": 3.0, "kinetic_energy_and_motion": "V 83%"}, {"frequency_cm-1": 198, "symmetry": "B2g", "allowed_in": "Raman", "gruneisen_parameter": 1.38, "slope_cm-1_per_GPa": 3.5, "kinetic_energy_and_motion": "O 64%, Sr 25%"}, {"frequency_cm-1": 211, "symmetry": "Ag", "allowed_in": "Raman", "gruneisen_parameter": 1.28, "slope_cm-1_per_GPa": 3.5, "kinetic_energy_and_motion": "O 80%, V 16%"}, {"frequency_cm-1": 212, "symmetry": "B1u", "allowed_in": "infrared", "gruneisen_parameter": 2.2, "slope_cm-1_per_GPa": 6.0, "kinetic_energy_and_motion": "O 63%, Sr 20%, V 17%"}, {"frequency_cm-1": 229, "symmetry": "B3u", "allowed_in": "infrared", "gruneisen_parameter": 1.03, "slope_cm-1_per_GPa": 3.0, "kinetic_energy_and_motion": "O 75%, V 25%"}, {"frequency_cm-1": 241, "symmetry": "Ag", "allowed_in": "Raman", "gruneisen_parameter": 1.3, "slope_cm-1_per_GPa": 4.0, "kinetic_energy_and_motion": "O 62%, V 32%"}, {"frequency_cm-1": 241, "symmetry": "B3u", "allowed_in": "infrared", "gruneisen_parameter": 0.6, "slope_cm-1_per_GPa": 1.9, "kinetic_energy_and_motion": "O 87%"}, {"frequency_cm-1": 248, "symmetry": "B2g", "allowed_in": "Raman", "gruneisen_parameter": 1.08, "slope_cm-1_per_GPa": 3.5, "kinetic_energy_and_motion": "O 65%, V 31%"}, {"frequency_cm-1": 252, "symmetry": "B1u", "allowed_in": "infrared", "gruneisen_parameter": 0.64, "slope_cm-1_per_GPa": 2.1, "kinetic_energy_and_motion": "O 73%, V 23%"}, {"frequency_cm-1": 255, "symmetry": "Au", "allowed_in": "neither Raman nor infrared", "gruneisen_parameter": 1.12, "slope_cm-1_per_GPa": 3.7, "kinetic_energy_and_motion": "O 89%"}, {"frequency_cm-1": 258, "symmetry": "B2u", "allowed_in": "infrared", "gruneisen_parameter": 0.35, "slope_cm-1_per_GPa": 1.2, "kinetic_energy_and_motion": "O 83%, V 17%"}, {"frequency_cm-1": 261, "symmetry": "B3g", "allowed_in": "Raman", "gruneisen_parameter": 0.78, "slope_cm-1_per_GPa": 2.6, "kinetic_energy_and_motion": "O 88%"}, {"frequency_cm-1": 262, "symmetry": "B1g", "allowed_in": "Raman", "gruneisen_parameter": 0.63, "slope_cm-1_per_GPa": 2.1, "kinetic_energy_and_motion": "O 79%, V 19%"}, {"frequency_cm-1": 263, "symmetry": "B2u", "allowed_in": "infrared", "gruneisen_parameter": 1.32, "slope_cm-1_per_GPa": 4.5, "kinetic_energy_and_motion": "O 82%"}, {"frequency_cm-1": 269, "symmetry": "Au", "allowed_in": "neither Raman nor infrared", "gruneisen_parameter": 0.85, "slope_cm-1_per_GPa": 3.0, "kinetic_energy_and_motion": "O 93%"}, {"frequency_cm-1": 276, "symmetry": "Ag", "allowed_in": "Raman", "gruneisen_parameter": 1.43, "slope_cm-1_per_GPa": 5.1, "kinetic_energy_and_motion": "O 75%, V 25%"}, {"frequency_cm-1": 278, "symmetry": "B3u", "allowed_in": "infrared", "gruneisen_parameter": 1.71, "slope_cm-1_per_GPa": 6.1, "kinetic_energy_and_motion": "O 72%, V 25%"}, {"frequency_cm-1": 279, "symmetry": "B2g", "allowed_in": "Raman", "gruneisen_parameter": 1.45, "slope_cm-1_per_GPa": 5.2, "kinetic_energy_and_motion": "O 73%, V 26%"}, {"frequency_cm-1": 280, "symmetry": "B1u", "allowed_in": "infrared", "gruneisen_parameter": 1.52, "slope_cm-1_per_GPa": 5.5, "kinetic_energy_and_motion": "O 71%, V 27%"}, {"frequency_cm-1": 285, "symmetry": "B1g", "allowed_in": "Raman", "gruneisen_parameter": 1.0, "slope_cm-1_per_GPa": 3.7, "kinetic_energy_and_motion": "O 97%"}, {"frequency_cm-1": 285, "symmetry": "Au", "allowed_in": "neither Raman nor infrared", "gruneisen_parameter": 0.39, "slope_cm-1_per_GPa": 1.4, "kinetic_energy_and_motion": "O 78%, V 22%"}, {"frequency_cm-1": 286, "symmetry": "B2u", "allowed_in": "infrared", "gruneisen_parameter": 0.68, "slope_cm-1_per_GPa": 2.5, "kinetic_energy_and_motion": "O 97%"}, {"frequency_cm-1": 290, "symmetry": "B3g", "allowed_in": "Raman", "gruneisen_parameter": 0.8, "slope_cm-1_per_GPa": 3.0, "kinetic_energy_and_motion": "O 86%"}, {"frequency_cm-1": 305, "symmetry": "Au", "allowed_in": "neither Raman nor infrared", "gruneisen_parameter": 0.8, "slope_cm-1_per_GPa": 3.1, "kinetic_energy_and_motion": "O 91%"}, {"frequency_cm-1": 305, "symmetry": "B3g", "allowed_in": "Raman", "gruneisen_parameter": 0.81, "slope_cm-1_per_GPa": 3.2, "kinetic_energy_and_motion": "O 92%"}, {"frequency_cm-1": 307, "symmetry": "B1g", "allowed_in": "Raman", "gruneisen_parameter": 0.8, "slope_cm-1_per_GPa": 3.2, "kinetic_energy_and_motion": "O 93%"}, {"frequency_cm-1": 308, "symmetry": "B2u", "allowed_in": "infrared", "gruneisen_parameter": 0.72, "slope_cm-1_per_GPa": 2.9, "kinetic_energy_and_motion": "O 90%"}, {"frequency_cm-1": 311, "symmetry": "B1u", "allowed_in": "infrared", "gruneisen_parameter": 0.24, "slope_cm-1_per_GPa": 1.0, "kinetic_energy_and_motion": "O 94%"}, {"frequency_cm-1": 313, "symmetry": "B3u", "allowed_in": "infrared", "gruneisen_parameter": 0.21, "slope_cm-1_per_GPa": 0.8, "kinetic_energy_and_motion": "O 93%"}, {"frequency_cm-1": 315, "symmetry": "B3g", "allowed_in": "Raman", "gruneisen_parameter": 1.53, "slope_cm-1_per_GPa": 6.2, "kinetic_energy_and_motion": "O 93%"}, {"frequency_cm-1": 317, "symmetry": "B1g", "allowed_in": "Raman", "gruneisen_parameter": 1.41, "slope_cm-1_per_GPa": 5.8, "kinetic_energy_and_motion": "O 91%"}, {"frequency_cm-1": 321, "symmetry": "Ag", "allowed_in": "Raman", "gruneisen_parameter": 1.06, "slope_cm-1_per_GPa": 4.4, "kinetic_energy_and_motion": "O 94%"}, {"frequency_cm-1": 327, "symmetry": "B2g", "allowed_in": "Raman", "gruneisen_parameter": 1.05, "slope_cm-1_per_GPa": 4.4, "kinetic_energy_and_motion": "O 91%"}, {"frequency_cm-1": 348, "symmetry": "Ag", "allowed_in": "Raman", "gruneisen_parameter": 0.38, "slope_cm-1_per_GPa": 1.7, "kinetic_energy_and_motion": "O 82%, V 18%"}, {"frequency_cm-1": 348, "symmetry": "B2g", "allowed_in": "Raman", "gruneisen_parameter": 0.32, "slope_cm-1_per_GPa": 1.4, "kinetic_energy_and_motion": "O 85%"}, {"frequency_cm-1": 378, "symmetry": "B1u", "allowed_in": "infrared", "gruneisen_parameter": 0.46, "slope_cm-1_per_GPa": 2.3, "kinetic_energy_and_motion": "O 85%"}, {"frequency_cm-1": 379, "symmetry": "B3u", "allowed_in": "infrared", "gruneisen_parameter": 0.32, "slope_cm-1_per_GPa": 1.6, "kinetic_energy_and_motion": "O 91%"}, {"frequency_cm-1": 394, "symmetry": "B1u", "allowed_in": "infrared", "gruneisen_parameter": 0.59, "slope_cm-1_per_GPa": 3.0, "kinetic_energy_and_motion": "O 86%"}, {"frequency_cm-1": 403, "symmetry": "B3u", "allowed_in": "infrared", "gruneisen_parameter": 0.67, "slope_cm-1_per_GPa": 3.5, "kinetic_energy_and_motion": "O 79%, V 20%"}, {"frequency_cm-1": 408, "symmetry": "B2g", "allowed_in": "Raman", "gruneisen_parameter": 0.74, "slope_cm-1_per_GPa": 3.9, "kinetic_energy_and_motion": "O 91%"}, {"frequency_cm-1": 413, "symmetry": "Ag", "allowed_in": "Raman", "gruneisen_parameter": 0.69, "slope_cm-1_per_GPa": 3.7, "kinetic_energy_and_motion": "O 93%"}, {"frequency_cm-1": 444, "symmetry": "B2u", "allowed_in": "infrared", "gruneisen_parameter": 1.11, "slope_cm-1_per_GPa": 6.3, "kinetic_energy_and_motion": "O 94%; stretches V–O"}, {"frequency_cm-1": 445, "symmetry": "B1u", "allowed_in": "infrared", "gruneisen_parameter": 0.65, "slope_cm-1_per_GPa": 3.7, "kinetic_energy_and_motion": "O 74%, V 25%"}, {"frequency_cm-1": 446, "symmetry": "Au", "allowed_in": "neither Raman nor infrared", "gruneisen_parameter": 1.1, "slope_cm-1_per_GPa": 6.3, "kinetic_energy_and_motion": "O 94%; stretches V–O"}, {"frequency_cm-1": 448, "symmetry": "B1g", "allowed_in": "Raman", "gruneisen_parameter": 1.43, "slope_cm-1_per_GPa": 8.3, "kinetic_energy_and_motion": "O 94%; stretches V–O"}, {"frequency_cm-1": 449, "symmetry": "B3g", "allowed_in": "Raman", "gruneisen_parameter": 1.42, "slope_cm-1_per_GPa": 8.2, "kinetic_energy_and_motion": "O 94%; stretches V–O"}, {"frequency_cm-1": 456, "symmetry": "Ag", "allowed_in": "Raman", "gruneisen_parameter": 0.65, "slope_cm-1_per_GPa": 3.8, "kinetic_energy_and_motion": "O 73%, V 27%"}, {"frequency_cm-1": 458, "symmetry": "B2g", "allowed_in": "Raman", "gruneisen_parameter": 0.67, "slope_cm-1_per_GPa": 4.0, "kinetic_energy_and_motion": "O 74%, V 26%"}, {"frequency_cm-1": 459, "symmetry": "B3u", "allowed_in": "infrared", "gruneisen_parameter": 0.76, "slope_cm-1_per_GPa": 4.5, "kinetic_energy_and_motion": "O 75%, V 23%"}, {"frequency_cm-1": 496, "symmetry": "Ag", "allowed_in": "Raman", "gruneisen_parameter": -0.11, "slope_cm-1_per_GPa": -0.7, "kinetic_energy_and_motion": "O 94%"}, {"frequency_cm-1": 499, "symmetry": "B2g", "allowed_in": "Raman", "gruneisen_parameter": -0.17, "slope_cm-1_per_GPa": -1.1, "kinetic_energy_and_motion": "O 96%"}, {"frequency_cm-1": 506, "symmetry": "B3u", "allowed_in": "infrared", "gruneisen_parameter": 0.07, "slope_cm-1_per_GPa": 0.5, "kinetic_energy_and_motion": "O 95%"}, {"frequency_cm-1": 509, "symmetry": "B1u", "allowed_in": "infrared", "gruneisen_parameter": 0.06, "slope_cm-1_per_GPa": 0.4, "kinetic_energy_and_motion": "O 97%"}, {"frequency_cm-1": 539, "symmetry": "Ag", "allowed_in": "Raman", "gruneisen_parameter": -0.37, "slope_cm-1_per_GPa": -2.6, "kinetic_energy_and_motion": "O 76%, V 24%"}, {"frequency_cm-1": 539, "symmetry": "B3u", "allowed_in": "infrared", "gruneisen_parameter": -0.36, "slope_cm-1_per_GPa": -2.5, "kinetic_energy_and_motion": "O 77%, V 23%"}, {"frequency_cm-1": 562, "symmetry": "B1u", "allowed_in": "infrared", "gruneisen_parameter": -0.29, "slope_cm-1_per_GPa": -2.1, "kinetic_energy_and_motion": "O 73%, V 26%"}, {"frequency_cm-1": 564, "symmetry": "B2g", "allowed_in": "Raman", "gruneisen_parameter": -0.29, "slope_cm-1_per_GPa": -2.1, "kinetic_energy_and_motion": "O 74%, V 25%"}, {"frequency_cm-1": 662, "symmetry": "Au", "allowed_in": "neither Raman nor infrared", "gruneisen_parameter": 0.35, "slope_cm-1_per_GPa": 3.0, "kinetic_energy_and_motion": "O 99%; stretches V–O"}, {"frequency_cm-1": 662, "symmetry": "B2u", "allowed_in": "infrared", "gruneisen_parameter": 0.35, "slope_cm-1_per_GPa": 3.0, "kinetic_energy_and_motion": "O 99%; stretches V–O"}, {"frequency_cm-1": 670, "symmetry": "B3g", "allowed_in": "Raman", "gruneisen_parameter": 0.51, "slope_cm-1_per_GPa": 4.4, "kinetic_energy_and_motion": "O 99%; stretches V–O"}, {"frequency_cm-1": 670, "symmetry": "B1g", "allowed_in": "Raman", "gruneisen_parameter": 0.51, "slope_cm-1_per_GPa": 4.4, "kinetic_energy_and_motion": "O 99%; stretches V–O"}, {"frequency_cm-1": 807, "symmetry": "B1u", "allowed_in": "infrared", "gruneisen_parameter": 0.43, "slope_cm-1_per_GPa": 4.4, "kinetic_energy_and_motion": "O 75%, V 25%; stretches V–O"}, {"frequency_cm-1": 824, "symmetry": "B3u", "allowed_in": "infrared", "gruneisen_parameter": 0.26, "slope_cm-1_per_GPa": 2.7, "kinetic_energy_and_motion": "O 75%, V 25%; stretches V–O"}, {"frequency_cm-1": 844, "symmetry": "B2g", "allowed_in": "Raman", "gruneisen_parameter": 0.35, "slope_cm-1_per_GPa": 3.8, "kinetic_energy_and_motion": "O 77%, V 23%; stretches V–O"}, {"frequency_cm-1": 854, "symmetry": "Ag", "allowed_in": "Raman", "gruneisen_parameter": 0.35, "slope_cm-1_per_GPa": 3.9, "kinetic_energy_and_motion": "O 78%, V 22%; stretches V–O"}, {"frequency_cm-1": 873, "symmetry": "Ag", "allowed_in": "Raman", "gruneisen_parameter": 0.25, "slope_cm-1_per_GPa": 2.8, "kinetic_energy_and_motion": "O 70%, V 30%; stretches V–O"}, {"frequency_cm-1": 897, "symmetry": "B3u", "allowed_in": "infrared", "gruneisen_parameter": 0.23, "slope_cm-1_per_GPa": 2.7, "kinetic_energy_and_motion": "O 68%, V 32%; stretches V–O"}, {"frequency_cm-1": 917, "symmetry": "B3u", "allowed_in": "infrared", "gruneisen_parameter": 0.18, "slope_cm-1_per_GPa": 2.1, "kinetic_energy_and_motion": "O 82%, V 18%; stretches V–O"}, {"frequency_cm-1": 921, "symmetry": "B1u", "allowed_in": "infrared", "gruneisen_parameter": 0.17, "slope_cm-1_per_GPa": 2.1, "kinetic_energy_and_motion": "O 81%, V 19%; stretches V–O"}, {"frequency_cm-1": 930, "symmetry": "B2g", "allowed_in": "Raman", "gruneisen_parameter": 0.27, "slope_cm-1_per_GPa": 3.2, "kinetic_energy_and_motion": "O 77%, V 23%; stretches V–O"}, {"frequency_cm-1": 938, "symmetry": "B1u", "allowed_in": "infrared", "gruneisen_parameter": 0.17, "slope_cm-1_per_GPa": 2.0, "kinetic_energy_and_motion": "O 69%, V 31%; stretches V–O"}, {"frequency_cm-1": 945, "symmetry": "Ag", "allowed_in": "Raman", "gruneisen_parameter": 0.31, "slope_cm-1_per_GPa": 3.8, "kinetic_energy_and_motion": "O 78%, V 22%; stretches V–O"}, {"frequency_cm-1": 946, "symmetry": "B2g", "allowed_in": "Raman", "gruneisen_parameter": 0.24, "slope_cm-1_per_GPa": 2.9, "kinetic_energy_and_motion": "O 76%, V 24%; stretches V–O"}, {"frequency_cm-1": 1009, "symmetry": "B1u", "allowed_in": "infrared", "gruneisen_parameter": 0.02, "slope_cm-1_per_GPa": 0.3, "kinetic_energy_and_motion": "O 77%, V 23%; stretches V–O"}, {"frequency_cm-1": 1014, "symmetry": "Ag", "allowed_in": "Raman", "gruneisen_parameter": 0.05, "slope_cm-1_per_GPa": 0.6, "kinetic_energy_and_motion": "O 76%, V 24%; stretches V–O"}, {"frequency_cm-1": 1032, "symmetry": "B3u", "allowed_in": "infrared", "gruneisen_parameter": 0.1, "slope_cm-1_per_GPa": 1.3, "kinetic_energy_and_motion": "O 75%, V 25%; stretches V–O"}, {"frequency_cm-1": 1057, "symmetry": "B2g", "allowed_in": "Raman", "gruneisen_parameter": 0.12, "slope_cm-1_per_GPa": 1.7, "kinetic_energy_and_motion": "O 74%, V 26%; stretches V–O"}], "bulk_modulus_GPa": 78, "percent_change_of_axes_for_1_percent_of_volume": {"a": 0.22, "b": 0.14, "c": 0.65}}, "ground_state": {"method": "r²SCAN", "program": "dft", "energy_above_hull_meV_per_atom": 0, "magnetic_order": "none"}, "notes_on_the_results": {"notes": ["A separate calculation of its harmonic spectrum, by frozen waves, found no imaginary mode at its own wavevectors."]}, "run_times": {"this_property": ["r²SCAN relaxation in a fixed cell, 6 runs (36 atoms, 84 k-points): from 38 s (4 steps) to 56 s (6 steps) on 16 vCPUs (AMD EPYC), summing to 4.6 min.", "r²SCAN DFPT Γ-point phonons with their ground state, 3 runs (36 atoms, 20 k-points): 1.7 to 2.1 min each on 16 vCPUs (AMD EPYC), summing to 5.5 min.", "Together these used 2.7 vCPU-hours."]}}